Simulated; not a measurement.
{"material": "amorphous SiO₂/largely crystalline HfO₂ with an oxide layer of 50% Ba and 50% Th", "family": "dipole layers between amorphous silica and largely crystalline hafnia", "design": {"dopant": "Ba", "codopant": "Th", "share": 50}, "added_cations_1e14_per_cm2": {"Ba": 3.63, "Th": 3.63}, "method": "Learned potentials made this structure. NEP89 quenched the two films, and PET-MAD relaxed them, and then, with every mass set to 25 u, melted the middle of the stack at 5000 K, held it at 3200 K for 4.5 ps, cooled it to 1400 K in 9 ps and then to 100 K, and relaxed it. r²SCAN at 500 eV (PAW, Γ point, dipole correction) then relaxed it for up to 12 steps, towards 0.12 eV/Å. Atoms tagged 0 stayed where the potentials put them, and those tagged 2 moved as one body. The undoped stacks' and crystalline oxides' values were calculated beforehand in the DFT code, with the same PAW files. A threshold shift is the vacuum step of a blank, which is the same stack with a layer of HfO₂, less this stack's.", "check_against_measurements": "This method missed its check: for six elements, differences between mean shifts were 0.32 V off, where 0.25 was allowed and predicting no change gives 0.44. That supports a large change's direction, and not its size. The other quantities are unchecked. No measured shift was compared for Ba. No measured shift was compared for Th.", "limits": "There is no silicon channel, gate metal or fixed charge, and the layer was put at the interface by hand. The potentials have no explicit long-range electrostatics. PET-MAD's energies favour large dipoles more than r²SCAN's do, so it probably exaggerates differences between layers. The slab's free faces can set its gap. The melt's height is fixed by an assumed volume for each oxide, which the added thickness mostly repeats.", "note": "This is one small glass. Its step scatters from glass to glass by 0.6 to 1.2 V, depending on the layer, so only the mean of many is a prediction. A state's shares are as the DFT code divides it among the atoms, and another division would give other shares.", "zero_of_the_shifts": "The blank only adds HfO₂ to HfO₂, which should shift nothing, yet its vacuum step lies 0.26 ± 0.05 V from that of the stack with no layer, for an unknown cause. So the zero of these shifts is unsure by about that much, and those from the blank were mostly more negative than the measured ones.", "threshold_shift_of_all_cells_V": {"mean": -1.018, "standard_error": 0.074, "cells": 128, "mean_from_the_stack_with_no_layer": -0.753}, "r2SCAN": {"vacuum_step_hafnia_less_silica_eV": 0.624, "slab_gap_eV": 3.047, "highest_filled_state_shares": {"O": 0.93, "Si": 0.02, "Hf": 0.01, "Ba": 0.03, "Th": 0.0}, "lowest_empty_state_shares": {"O": 0.62, "Si": 0.34, "Hf": 0.0, "Ba": 0.0, "Th": 0.03}, "threshold_shift_V": -2.251, "largest_force_left_eV_per_angstrom": 0.117, "dopants": {"Ba": {"effective_coordination_number": 6.61, "oxygen_bond_angstrom": 2.752, "share_of_its_oxygens_on_Si": 0.62, "share_of_its_oxygens_on_Hf": 0.48}, "Th": {"effective_coordination_number": 5.2, "oxygen_bond_angstrom": 2.299, "share_of_its_oxygens_on_Si": 0.42, "share_of_its_oxygens_on_Hf": 0.58}}, "Si_O_Si_bridges": 41, "oxygens_on_one_Si": 14, "O_O_bonds": 0}, "structure_from_the_learned_potentials": {"cell_angstrom": [10.5, 10.5, 30.0], "elements": "O O O Si O Si Si Si O O O O O O Si O Si Si O O O O O O Si O Si O O Si Si Si O Si O O O Si Si O O O O O O O O Si O O O Si O Si O O O O O O Si O Si O Si O Si O Si O Si O O O O O O O Hf O O O O O O Hf Hf Hf O Hf O Hf O O Hf O O O O O O O O O O Hf O O Hf O O O O Hf O Hf Hf O O O O Hf O Hf O O Hf O O O Hf Hf O O Hf Hf Hf Hf O Hf Hf O O Hf O O Ba O Ba O Ba O O Ba Th Th O O Th O O O O Th", "tags": "10100011111111100111100011000101010111110011101110101110000000100111000011211211212212221111122212121121122211221111222221211221111121222221222111111111111111111111", "positions_angstrom": [[5.994, 7.034, 11.315], [4.009, 0.845, 5.913], [10.334, 4.291, 12.705], [4.506, 9.771, 6.028], [3.148, 3.468, 6.38], [2.521, 4.906, 6.977], [2.912, 4.912, 9.946], [9.163, 2.975, 9.413], [4.498, 9.274, 12.149], [2.85, 8.756, 14.834], [10.194, 5.22, 15.35], [8.124, 0.672, 11.075], [1.113, 7.6, 13.177], [8.811, 3.135, 14.586], [7.201, 1.994, 11.25], [4.399, 2.02, 8.273], [7.486, 9.611, 6.219], [4.972, 3.101, 9.481], [1.822, 2.627, 12.167], [6.999, 2.249, 12.801], [7.182, 9.06, 12.254], [7.993, 0.663, 6.078], [10.472, 0.589, 6.463], [8.596, 8.468, 5.805], [5.782, 8.67, 11.459], [5.703, 4.633, 9.511], [9.773, 7.464, 6.361], [3.448, 8.718, 5.317], [9.188, 4.302, 8.49], [7.532, 2.117, 14.357], [3.411, 1.947, 6.976], [1.939, 7.448, 14.619], [0.634, 7.739, 5.472], [0.752, 3.633, 11.541], [2.069, 1.305, 7.634], [2.444, 5.966, 15.05], [0.078, 6.337, 18.529], [8.463, 9.63, 11.414], [0.759, 8.697, 12.013], [7.938, 3.164, 10.437], [2.666, 6.396, 6.269], [0.243, 10.16, 8.858], [8.761, 8.867, 10.005], [3.551, 3.409, 10.234], [0.647, 8.06, 10.489], [9.349, 5.873, 6.288], [5.859, 9.606, 10.068], [0.79, 2.483, 17.707], [1.712, 9.965, 11.98], [8.902, 1.745, 8.356], [5.713, 2.027, 10.49], [9.834, 4.478, 7.002], [3.812, 6.088, 10.57], [9.401, 4.598, 14.055], [10.461, 2.802, 10.352], [1.863, 9.152, 7.157], [10.144, 7.732, 7.938], [6.03, 9.548, 5.446], [9.42, 3.087, 6.197], [0.948, 4.583, 7.151], [9.185, 1.55, 6.756], [3.348, 5.159, 8.334], [5.354, 6.23, 10.037], [7.209, 9.273, 7.782], [2.166, 7.961, 6.043], [4.029, 1.397, 13.288], [10.212, 8.662, 9.286], [8.184, 5.579, 13.8], [1.078, 0.036, 7.518], [4.611, 9.432, 7.626], [5.838, 8.989, 8.58], [5.655, 7.423, 8.969], [8.092, 7.734, 20.208], [4.024, 8.886, 17.715], [1.653, 4.391, 24.631], [5.624, 7.703, 21.117], [0.565, 0.972, 21.024], [4.092, 0.882, 24.681], [9.414, 8.128, 18.622], [5.619, 4.529, 21.142], [1.688, 2.644, 22.674], [8.296, 4.09, 20.635], [1.652, 0.891, 24.627], [6.904, 7.885, 24.632], [8.265, 1.398, 20.774], [5.529, 4.385, 23.158], [0.281, 4.387, 23.155], [8.197, 6.134, 24.255], [2.985, 4.75, 20.514], [6.612, 2.818, 20.402], [9.524, 9.29, 16.811], [1.441, 6.164, 20.171], [4.486, 3.968, 17.162], [4.094, 4.384, 24.682], [5.529, 0.883, 23.159], [9.342, 0.886, 24.683], [0.888, 9.123, 18.694], [1.69, 9.635, 22.673], [6.052, 7.582, 15.528], [9.345, 4.386, 24.681], [3.249, 10.281, 19.912], [5.991, 9.558, 19.269], [9.66, 2.638, 22.865], [4.383, 2.738, 19.732], [0.878, 7.654, 15.906], [8.196, 9.633, 24.257], [9.666, 9.639, 22.868], [4.412, 2.633, 22.868], [7.378, 10.01, 20.617], [2.675, 7.731, 20.545], [6.939, 6.136, 22.672], [9.664, 6.136, 22.862], [5.303, 6.779, 18.814], [4.402, 4.798, 18.86], [2.551, 5.888, 18.334], [9.701, 2.711, 20.415], [8.194, 2.636, 24.258], [4.414, 9.632, 22.865], [6.94, 9.63, 22.674], [6.904, 4.388, 24.628], [1.654, 7.884, 24.625], [4.314, 8.426, 19.736], [1.69, 6.132, 22.669], [1.132, 5.712, 16.768], [3.445, 0.837, 16.497], [4.414, 6.133, 22.865], [0.278, 0.889, 23.158], [6.513, 4.633, 18.953], [5.825, 0.908, 21.057], [9.787, 2.687, 18.381], [1.444, 9.598, 20.544], [2.561, 2.877, 20.722], [9.346, 7.884, 24.678], [0.282, 7.873, 20.967], [0.281, 7.885, 23.153], [5.532, 7.883, 23.158], [2.945, 6.133, 24.254], [2.944, 2.635, 24.256], [4.094, 7.883, 24.682], [6.883, 6.102, 20.436], [2.945, 9.632, 24.256], [6.938, 2.634, 22.675], [6.901, 0.884, 24.628], [6.121, 8.174, 17.311], [9.732, 9.271, 12.375], [6.843, 1.871, 18.537], [3.414, 3.243, 14.99], [8.746, 10.016, 19.13], [7.009, 4.794, 16.389], [1.348, 3.696, 16.828], [8.662, 7.884, 14.673], [0.593, 4.181, 20.946], [0.559, 1.141, 16.839], [5.197, 10.013, 14.55], [3.239, 0.928, 11.531], [4.84, 0.916, 18.231], [6.32, 2.522, 15.323], [8.072, 0.644, 14.757], [8.53, 0.695, 17.102], [1.761, 2.329, 19.011], [1.461, 4.849, 10.615], [6.481, 10.13, 16.861], [7.922, 7.299, 17.54], [1.895, 9.703, 16.762]]}, "structure_after_r2SCAN": {"cell_angstrom": [10.5, 10.5, 30.0], "elements": "O O O Si O Si Si Si O O O O O O Si O Si Si O O O O O O Si O Si O O Si Si Si O Si O O O Si Si O O O O O O O O Si O O O Si O Si O O O O O O Si O Si O Si O Si O Si O Si O O O O O O O Hf O O O O O O Hf Hf Hf O Hf O Hf O O Hf O O O O O O O O O O Hf O O Hf O O O O Hf O Hf Hf O O O O Hf O Hf O O Hf O O O Hf Hf O O Hf Hf Hf Hf O Hf Hf O O Hf O O Ba O Ba O Ba O O Ba Th Th O O Th O O O O Th", "tags": "10100011111111100111100011000101010111110011101110101110000000100111000011211211212212221111122212121121122211221111222221211221111121222221222111111111111111111111", "positions_angstrom": [[5.98, 7.064, 11.322], [4.009, 0.845, 5.913], [10.32, 4.356, 12.642], [4.506, 9.771, 6.028], [3.148, 3.468, 6.38], [2.521, 4.906, 6.977], [2.917, 4.917, 9.944], [9.171, 2.977, 9.415], [4.485, 9.331, 12.119], [2.856, 8.895, 14.696], [10.156, 5.39, 15.248], [8.123, 0.706, 11.073], [1.153, 7.633, 13.083], [8.835, 3.22, 14.533], [7.203, 2.029, 11.242], [4.399, 2.02, 8.273], [7.486, 9.611, 6.219], [4.983, 3.114, 9.479], [1.828, 2.672, 12.155], [6.984, 2.35, 12.768], [7.172, 9.098, 12.238], [7.993, 0.663, 6.078], [10.472, 0.589, 6.463], [8.596, 8.468, 5.805], [5.77, 8.703, 11.462], [5.705, 4.648, 9.504], [9.773, 7.464, 6.361], [3.448, 8.718, 5.317], [9.188, 4.302, 8.49], [7.576, 2.179, 14.302], [3.411, 1.947, 6.976], [1.973, 7.56, 14.534], [0.634, 7.739, 5.472], [0.747, 3.658, 11.528], [2.069, 1.305, 7.634], [2.479, 6.088, 14.98], [0.074, 6.521, 18.418], [8.453, 9.659, 11.407], [0.755, 8.722, 11.953], [7.937, 3.187, 10.411], [2.666, 6.396, 6.269], [0.243, 10.16, 8.858], [8.734, 8.899, 9.986], [3.566, 3.422, 10.225], [0.628, 8.041, 10.448], [9.349, 5.873, 6.288], [5.864, 9.619, 10.052], [0.776, 2.661, 17.583], [1.672, 10.009, 11.85], [8.902, 1.745, 8.356], [5.729, 2.036, 10.457], [9.834, 4.478, 7.002], [3.816, 6.09, 10.572], [9.376, 4.698, 13.983], [10.472, 2.804, 10.334], [1.863, 9.152, 7.157], [10.144, 7.732, 7.938], [6.03, 9.548, 5.446], [9.42, 3.087, 6.197], [0.948, 4.583, 7.151], [9.185, 1.55, 6.756], [3.348, 5.159, 8.334], [5.359, 6.244, 10.054], [7.209, 9.273, 7.782], [2.166, 7.961, 6.043], [4.112, 1.524, 13.219], [10.185, 8.668, 9.285], [8.136, 5.628, 13.674], [1.078, 0.036, 7.518], [4.611, 9.432, 7.626], [5.838, 8.989, 8.58], [5.655, 7.423, 8.969], [8.048, 7.968, 20.13], [4.014, 9.046, 17.555], [1.61, 4.624, 24.482], [5.576, 7.932, 20.977], [0.564, 1.214, 20.873], [4.049, 1.114, 24.532], [9.405, 8.302, 18.567], [5.584, 4.762, 20.996], [1.645, 2.877, 22.525], [8.274, 4.305, 20.488], [1.609, 1.124, 24.478], [6.862, 8.118, 24.483], [8.25, 1.611, 20.657], [5.487, 4.618, 23.009], [0.238, 4.62, 23.007], [8.155, 6.367, 24.107], [2.965, 4.949, 20.396], [6.599, 3.042, 20.275], [9.506, 9.411, 16.722], [1.428, 6.368, 20.069], [4.499, 4.153, 17.027], [4.052, 4.616, 24.533], [5.486, 1.116, 23.01], [9.3, 1.119, 24.534], [0.877, 9.314, 18.56], [1.647, 9.868, 22.524], [6.074, 7.725, 15.436], [9.302, 4.618, 24.532], [3.212, 10.492, 19.718], [5.953, 9.758, 19.144], [9.618, 2.871, 22.717], [4.366, 2.95, 19.591], [0.89, 7.795, 15.786], [8.153, 9.866, 24.108], [9.623, 9.872, 22.719], [4.37, 2.866, 22.719], [7.344, 10.225, 20.487], [2.64, 7.96, 20.429], [6.897, 6.369, 22.523], [9.621, 6.369, 22.713], [5.261, 6.961, 18.712], [4.381, 4.98, 18.735], [2.542, 6.071, 18.215], [9.672, 2.93, 20.281], [8.152, 2.868, 24.109], [4.372, 9.865, 22.716], [6.898, 9.863, 22.526], [6.861, 4.62, 24.479], [1.611, 8.117, 24.476], [4.275, 8.622, 19.595], [1.648, 6.365, 22.52], [1.128, 5.876, 16.687], [3.452, 1.017, 16.365], [4.372, 6.366, 22.716], [0.236, 1.122, 23.009], [6.482, 4.827, 18.827], [5.787, 1.129, 20.898], [9.775, 2.892, 18.237], [1.427, 9.825, 20.397], [2.538, 3.081, 20.597], [9.303, 8.117, 24.529], [0.232, 8.101, 20.799], [0.238, 8.118, 23.004], [5.49, 8.116, 23.009], [2.902, 6.366, 24.105], [2.902, 2.868, 24.108], [4.052, 8.116, 24.533], [6.839, 6.331, 20.302], [2.903, 9.865, 24.107], [6.895, 2.867, 22.526], [6.858, 1.117, 24.479], [6.123, 8.31, 17.223], [9.735, 9.29, 12.334], [6.85, 2.068, 18.418], [3.408, 3.383, 14.896], [8.747, 10.211, 19.026], [7.036, 4.856, 16.343], [1.325, 3.862, 16.676], [8.679, 7.928, 14.675], [0.566, 4.405, 20.8], [0.565, 1.298, 16.736], [5.252, 10.153, 14.522], [3.252, 0.962, 11.541], [4.844, 1.132, 18.112], [6.396, 2.525, 15.327], [8.136, 0.697, 14.601], [8.538, 0.828, 16.998], [1.769, 2.544, 18.865], [1.459, 4.855, 10.575], [6.514, 10.26, 16.772], [7.909, 7.412, 17.503], [1.915, 9.86, 16.644]]}, "run_times": ["melt and quench of 2 cells with the learned potential PET-MAD, 64 runs (164 atoms): 2,105 to 6,146 s each on 4 vCPUs (AMD EPYC, Intel Xeon).", "r²SCAN relaxation, 128 runs (164 atoms): 163 to 2,644 s each on 16 vCPUs (AMD EPYC, Intel Xeon).", "HSE06 single point, 4 runs (164 atoms): 470 to 730 s each on 16 vCPUs (AMD EPYC, Intel Xeon)."]}